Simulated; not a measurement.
{"formula": "Ba3Zr2TiO9", "space_group": "P-3m1", "property": "surface energy and band edges", "of": {"face": "(0 1 -1 1)", "terminations": ["Ba3O3, with Zr2TiO6 at 2.07 Å beneath it as cut", "Zr2TiO6, with Ba3O3 at 2.07 Å beneath it as cut"]}, "method": {"name": "r²SCAN on a slab, with HSE06 for the band edges that are marked so", "program": "dft", "known_error": "In our tests on ten faces, ionisation energies were on average 0.4 eV off in HSE06 and 0.8 in r²SCAN, and up to 1.1 and 1.7 too low (MgO), and seven faces' affinities 0.3 and 0.4 eV off on average, and up to 0.9 and 1.2; the surface energy is untested."}, "notes": ["The band edges are the crystal's own, and leave out the face's states in the gap, which either side may hold.", "The cut breaks 23.4 Ba–O (2.90 to 2.94 Å), 3.9 Zr–O (2.09 to 2.11 Å) and 2.0 Ti–O (1.99 Å) bonds per nm², for the two new faces together.", "The slab's two sides differ, so its energy and stress are their means, and any pair of numbers is in the order of the terminations.", "The slab is bare and stoichiometric. A learned potential (PET-OMat) chose its cut and starting positions, from which r²SCAN relaxed it, with its middle held. A reconstruction may have been missed.", "The remaining notes are on the crystal's structure and ground state.", "In a wide-gap oxide of Ti, V, Nb, Ta, Mo or W, the gap in r²SCAN is typically 0 to 15% below the measured edge of absorption, by our tests."], "values": {"mean_surface_energy_J_per_m2": 1.15, "ionisation_energy_eV": [3.69, 6.1], "electron_affinity_eV": [0.69, 3.1], "ionisation_energy_hse06_eV": [4.35, 6.72], "electron_affinity_hse06_eV": [0.29, 2.66], "filled_surface_states_above_valence_top_eV": 0.95, "mean_tensile_surface_stress_averaged_over_directions_N_per_m": 2.0, "outer_atoms_move_out_from_slab_middle_A": [{"O": -0.02, "Ba": -0.13}, {"Zr": -0.07, "O": -0.06, "Ti": -0.2}]}, "structure": {"cell": {"a": 5.841, "c": 7.16}, "sites": [["Ba", "1a", 0, 0, 0], ["Ba", "2d", "1/3", "2/3", 0.3361], ["Zr", "2d", "1/3", "2/3", 0.8273], ["Ti", "1b", 0, 0, 0.5], ["O", "3e", 0.5, 0, 0], ["O", "6i", 0.1612, 0.8388, 0.6597]], "relaxed_in": "r²SCAN", "starting_structure": "a calculated one from the Alexandria database", "slab": {"atoms": 75, "thickness_A": 20.7, "surface_cell": {"a": 5.84, "b": 9.24, "gamma": 108.4}}}, "ground_state": {"method": "r²SCAN", "program": "dft", "energy_above_hull_meV_per_atom": 3, "magnetic_order": "none"}, "run_times": {"this_property": ["The learned potential PET-OMat, first guess at the structure, which DFT may not use (15 atoms): 10 s on 4 vCPUs (Intel Xeon).", "The learned potential PET-OMat, screening and relaxations of candidate slabs, 4 runs (at most 128 atoms): from 37 s (1 face) to 6.2 min (12 faces) on 16 vCPUs (Intel Xeon), summing to 9.8 min.", "r²SCAN single point, 10 runs (cell with vacuum): from 18 s (45 atoms, 6 k-points) to 93 s (75 atoms, 16 k-points) on 16 vCPUs (Intel Xeon), summing to 9.4 min.", "r²SCAN single point, 4 runs: from 21 s (15 atoms, 60 k-points) to 73 s (60 atoms, 3 k-points, cell with vacuum) on 4 vCPUs (Intel Xeon), summing to 2.4 min.", "r²SCAN relaxation in a fixed cell, 6 runs (cell with vacuum): from 38 s (45 atoms, 9 k-points, 8 steps) to 2.1 min (90 atoms, 6 k-points, 7 steps) on 16 vCPUs (Intel Xeon), summing to 7.8 min.", "r²SCAN single point with band energies, 3 runs (cell with vacuum): from 2.7 min (75 atoms, 16 k-points, bands at 18 k-points) to 3.6 min (60 atoms, 12 k-points, bands at 29 k-points) on 16 vCPUs (Intel Xeon), summing to 9.7 min.", "r²SCAN single point with band energies (15 atoms, 36 k-points, bands at 1 k-point): 9 s on 4 vCPUs (Intel Xeon).", "HSE06 single point with band energies (15 atoms, 36 k-points, bands at 2 k-points): 26 s on 16 vCPUs (Intel Xeon).", "HSE06 single point, 3 runs (cell with vacuum): from 94 s (45 atoms, 9 k-points) to 2.6 min (60 atoms, 3 k-points) on 16 vCPUs (Intel Xeon), summing to 6.0 min.", "Together these used 12 vCPU-hours.", "These runs were for 3 cuts of its faces together."]}}